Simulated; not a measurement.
{"subject": "3C-SiC with Te on 3.7% of the Si sites (1.8×10²¹ cm⁻³)", "series": ["Dopants on 3.7% of the Si sites of 3C-SiC (1.8×10²¹ cm⁻³)", "Te on Si in 3C-SiC"], "host": {"name": "3C-SiC", "space_group": "F-43m", "conventional_vectors_ang": {"a": [4.357, 0.0, 0.0], "b": [0.0, 0.0, 4.357], "c": [0.0, -4.357, 0.0]}, "about": "Its lattice was relaxed beforehand in our DFT code, with r²SCAN.", "conduction_edge_at": "X", "valence_edge_at": "Γ"}, "cell": {"about": "One neutral dopant in a periodic cell with the undoped lattice, so the dopants form an ordered array, all of them substitutional, with no pairs, clusters or compensating defects. It doesn't show whether so much can be dissolved, or how much of it would be active in a real sample. In particular, one neutral dopant can't form a negative DX centre by taking another's electron.", "formula": "Si26C27Te", "nearest_dopants_apart_ang": 9.2, "vectors_ang": [[0.0, 6.535, 6.535], [6.535, 0.0, 6.535], [6.535, 6.535, 0.0]]}, "structure": {"method": "r²SCAN in VASP 6.6.1 (our patched build), on a k-mesh of 3×3×3, through Γ, with our own optimiser. PBEsol first relaxed 6 starts with no symmetry in a cell of 64 atoms: the dopant on its site, with its neighbours moved out or in, with a bond broken in either of two ways, and shaken. r²SCAN then relaxed the lowest few there, each with the symmetry that it nearly had, and the best once more with no symmetry and a bond stretched. The lowest, and up to three others that might be lower at this concentration, were then relaxed in this cell. A form with less symmetry is taken only if it's lower by about 0.03 eV. In r²SCAN, a dopant whose valence differs from the replaced atom's began with a moment, and unless one is given lost it, or was lower without it. A hybrid's own relaxation, which wasn't run, might trap a carrier that this leaves free. On a k-mesh of 6×6×6, through Γ, the best form's forces were large, so it was relaxed again there. The other forms' energies are from before that, on the first mesh.", "known_error": "The search can miss a lower form for a dopant with two or more spare electrons. ", "site": "Si site, beside 4 C", "point_group": "-43m", "keeps_the_site's_symmetry": true, "dopant's_move_ang": 0.0, "bonds_ang": ["C 2.049", "C 2.049", "C 2.049", "C 2.049"], "the_replaced_atom's_bonds_ang": ["C 1.887", "C 1.887", "C 1.887", "C 1.887"], "atoms_near_the_dopant_ang": ["Te 0.000 0.000 0.000", "C 1.183 -1.183 -1.183", "C 1.183 1.183 1.183", "C -1.183 -1.183 1.183", "C -1.183 1.183 -1.183", "Si 2.216 2.216 -0.021", "Si -2.216 -2.216 -0.021", "Si 2.216 -0.021 2.216", "Si 0.020 -2.216 2.216", "Si -2.216 -0.021 -2.216", "Si 0.020 2.216 -2.216", "Si -0.021 2.216 2.216", "Si -2.216 0.020 2.216", "Si -2.216 2.216 0.020", "Si -0.021 -2.216 -2.216", "Si 2.216 0.020 -2.216", "Si 2.216 -2.216 0.020", "C 3.269 1.087 -1.087", "C -1.087 -3.269 -1.087", "C 3.269 -1.087 1.087", "C 1.087 -3.269 1.087", "C -1.087 -1.087 -3.269", "C 1.087 1.087 -3.269", "C 1.087 -1.087 3.269", "C 1.087 3.269 -1.087", "C -3.269 -1.087 -1.087", "C -1.087 1.087 3.269", "C -1.087 3.269 1.087", "C -3.269 1.087 1.087"], "other_forms": [{"energy_over_it_eV": 0.0, "site": "Si site, beside 4 C", "point_group": "3m", "keeps_the_site's_symmetry": false, "dopant's_move_ang": 0.17, "bonds_ang": ["C 2.048", "C 2.048", "C 2.048", "C 2.124"]}], "notes": ["Another site or form lies close, and the other methods might prefer it."]}, "lattice_strain": {"method": "r²SCAN in VASP 6.6.1 (our patched build): the doped cell's stress, less the undoped cell's and corrected for the plane waves' cutoff and the forces left on its atoms, over the host's stiffness. This is the strain that would free the cell, to first order, averaged over the dopant's orientations. It includes the free carriers' own effect. The bands below are at the undoped lattice, and the gap's further change is the undoped host's under this strain, in r²SCAN.", "known_error": "Against measured lattices, for 17 dopants in Si, Ge, diamond, GaAs, GaSb and two oxides, the median error in the strain over the dopants' density was 0.25 Å³, or 9%, with every sign right, which passed our check. In those oxides, Nb's in SrTiO₃ was 1% too large, and Sn's in In₂O₃ 37% too small. It has no layered host.", "mean_linear_strain_percent": 0.508, "linear_strain_over_the_dopants'_density_ang3": 2.84, "gap's_further_change_eV": 0.01}, "bands": {"method": "Each method is a self-consistent run in VASP 6.6.1 (our patched build) on the structure above, with a Gaussian smearing of 0.08 eV and no spin–orbit coupling. Our own script unfolds its orbitals by projecting them on the host's Bloch states. A doped cell's band edge is where most of the weight of the host's edge state has gone, so the dopant's own states may lie in the gap beyond it. Where the dopant splits degenerate states, an edge or valley is the mean of those that fold onto one k-point of the cell. Changes are from the same cell with no dopant, and an edge's own shift is against the mean potential at the cores of the host's atoms beyond the dopant's neighbours. A share on an atom is that of the weight within all the atoms' spheres. Carriers count as free where over half of their orbital (or 35%, if that gives a whole number of them) lies on the host's few states nearest the edge, or nearly all on its nearest dozen, and the edge itself holds some. Two filled orbitals that share one such state evenly count as one. The plane waves reach 430 eV, with the PAW files C_GW, Si_GW and Te_GW. The undoped host's Fermi surface for that many carriers comes from fine k-meshes of its primitive cell, in the same method, at 0 K, and gives the rigid bands' values. The unfolded band's shift and slope at 2 pairs of k-points then give the values with the dopant, and those with the same carriers in a uniform background in its place. Those points lie away from the array's Bragg planes, on HSE06's surface for the nearest of 0.5, 1, 2 or 3 carriers in the cell. An ordered array also slows an orbital just by mixing in the host's states that it folds nearby, as a random alloy wouldn't. So the slope is divided by that which the same mixture of up to 14 of the nearest would have in the rigid bands. The Fermi level and the edges keep the array's repulsion between those states, except among nearly level ones, whose mean is taken. The optical mass is ne²/ε₀ωp², with ωp unscreened, so a measured plasma edge lies lower by about √ε∞. It has no enhancement by phonons. None of these functionals has the carriers' dynamical screening, which narrows a real doped crystal's gap, and only the hybrid has part of their exchange. The array folds host states near the conduction edge onto each other, and the dopant's self-consistent potential mixes them. The scattering potential is the root-mean-square matrix element between those that first become nearly level, about 0.89 eV from the edge and 0.96 Å⁻¹ apart, times the cell's volume. Where a second band is nearly level at the same wavevector, the mean includes the element with it too, which may be zero by symmetry. In the Born approximation the rate of scattering between them goes as its square. It isn't a mobility, and says nothing of scattering between other states. It's left out where the dopant mixes them strongly with further levels.", "known_error": "The masses missed our check against measured plasma energies: for 10 pairs of host and dopant, HSE06's median error was 32%, and the meta-GGAs' 19 to 34%. In HSE06, Mo in In₂O₃ got no mass, and counts as a miss. P in Ge was within 1%, Sn in In₂O₃ about 10% too light, C in GaAs 45% too heavy, and Nb in SrTiO₃ 65% too light. Two labs' masses for Al in ZnO themselves differ by a factor of 1.8. The rise of the absorption edge, or of the Fermi level over the valence edge, missed our check: for 10 donors in oxides and GaN, HSE06's was always above the measured one, by a median of 0.24 eV, or 82%, and the meta-GGAs' by 0.23 to 0.29 eV. It had the right order in 39 of the 41 pairs of one lab's samples that differ by over 0.05 eV. The gap's narrowing by carriers missed our check: for Si in β-Ga₂O₃ and Zn in GaAs, HSE06 gave only about 12% of that inferred from measurements, and the meta-GGAs about 5%. In our tests on F in ZnO and Al in Si, a cutoff of 620 eV with finer grids moved the meta-GGAs' change of gap, Fermi level and mass by at most 1%. For Al in 54 atoms of Si, a finer k-mesh moved HSE06's by 3%, 1% and under 1%. The array's shape matters. For 147 dopants in two shapes of cell, scaled to one concentration, r²SCAN's change of gap differed by a median of 0.012 eV (28% of it), and for one in ten by over 0.04 eV, or more than its own size. Between two shapes of cell, for 120 donors and acceptors in r²SCAN, the dopant's effect on the Fermi level differed by a median of 0.006 eV (2% of its depth), and for one in ten by over 0.04 eV (9%). Its effect on the mass differed by under 4% of the mass for nine in ten.", "HSE06, a screened hybrid": {"k_mesh": "2×2×2, through Γ", "spin": "It was run without spin.", "outcome": "Each dopant gives 2 free electrons to the host's conduction band, or 3.6×10²¹ cm⁻³.", "undoped_gap_eV": 2.224, "gap_change_eV": -0.201, "conduction_edge": {"shift_eV": -0.313, "weight_kept_percent": 98, "on_the_dopant_percent": 13.0}, "valence_edge": {"shift_eV": -0.112, "weight_kept_percent": 98, "on_the_dopant_percent": 1.0}, "free_electrons": {"with_the_dopant": {"fermi_level_above_the_conduction_edge_eV": 1.084, "fermi_level_above_the_valence_edge_eV": 3.107, "optical_mass_in_electron_masses": 0.427, "unscreened_plasma_energy_eV": 3.4}, "undoped_in_a_uniform_background": {"gap_change_eV": -0.12, "fermi_level_above_the_conduction_edge_eV": 1.115, "optical_mass_in_electron_masses": 0.401, "unscreened_plasma_energy_eV": 3.51}, "undoped_with_rigid_bands": {"fermi_level_above_the_conduction_edge_eV": 1.082, "optical_mass_in_electron_masses": 0.412, "unscreened_plasma_energy_eV": 3.46, "states_at_the_fermi_level_per_eV_cm3": 5.9e+21}}, "band_at_the_fermi_surface": {"slope_over_the_undoped_band's": 0.96, "at_each_pair_of_k_points": [0.93, 0.99], "with_only_the_seven_nearest_put_down_to_the_array": 0.96, "with_the_array's_own_slowing": 0.96, "weight_kept_percent": 92, "on_the_dopant_percent": 17.0, "mostly_in_its_shell": "d", "on_the_replaced_atom_when_undoped_percent": 2.5}, "notes": ["The dopant's effect on the Fermi level's depth is uncertain, as another method's note shows."]}, "r²SCAN, a meta-GGA": {"k_mesh": "6×6×6, through Γ", "spin": "It was run without spin.", "outcome": "Each dopant gives 2 free electrons to the host's conduction band, or 3.6×10²¹ cm⁻³.", "undoped_gap_eV": 1.72, "gap_change_eV": -0.134, "conduction_edge": {"shift_eV": -0.253, "weight_kept_percent": 97, "on_the_dopant_percent": 14.0}, "valence_edge": {"shift_eV": -0.118, "weight_kept_percent": 97, "on_the_dopant_percent": 0.7}, "free_electrons": {"with_the_dopant": {"fermi_level_above_the_conduction_edge_eV": 1.019, "fermi_level_above_the_valence_edge_eV": 2.605, "optical_mass_in_electron_masses": 0.459, "unscreened_plasma_energy_eV": 3.28}, "undoped_in_a_uniform_background": {"gap_change_eV": -0.033, "fermi_level_above_the_conduction_edge_eV": 1.061, "optical_mass_in_electron_masses": 0.421, "unscreened_plasma_energy_eV": 3.42}, "undoped_with_rigid_bands": {"fermi_level_above_the_conduction_edge_eV": 1.056, "optical_mass_in_electron_masses": 0.423, "unscreened_plasma_energy_eV": 3.42, "states_at_the_fermi_level_per_eV_cm3": 6.1e+21}, "rigid_bands'_change_with_spin_orbit_coupling": {"fermi_level's_depth_eV": 0.0, "optical_mass_percent": 0}}, "band_at_the_fermi_surface": {"slope_over_the_undoped_band's": 0.92, "at_each_pair_of_k_points": [0.88, 0.96], "with_only_the_seven_nearest_put_down_to_the_array": 0.92, "with_the_array's_own_slowing": 0.76, "weight_kept_percent": 90, "on_the_dopant_percent": 20.0, "mostly_in_its_shell": "d", "on_the_replaced_atom_when_undoped_percent": 2.5}, "scattering_potential_for_electrons_eV_ang3": 3.0, "notes": ["The dopant's effect on the Fermi level's depth is uncertain. Against the uniform background it's -0.04 eV by the sampled k-points, but -0.09 eV by the two cells' own k-meshes, of a depth of 1.02 eV."]}, "TASK, a meta-GGA made for band gaps": {"k_mesh": "6×6×6, through Γ", "spin": "It was run without spin.", "outcome": "Each dopant gives 2 free electrons to the host's conduction band, or 3.6×10²¹ cm⁻³.", "undoped_gap_eV": 1.99, "gap_change_eV": -0.204, "conduction_edge": {"shift_eV": -0.326, "weight_kept_percent": 97, "on_the_dopant_percent": 14.0}, "valence_edge": {"shift_eV": -0.122, "weight_kept_percent": 98, "on_the_dopant_percent": 0.8}, "free_electrons": {"with_the_dopant": {"fermi_level_above_the_conduction_edge_eV": 1.101, "fermi_level_above_the_valence_edge_eV": 2.887, "optical_mass_in_electron_masses": 0.43, "unscreened_plasma_energy_eV": 3.39}, "undoped_in_a_uniform_background": {"gap_change_eV": -0.102, "fermi_level_above_the_conduction_edge_eV": 1.148, "optical_mass_in_electron_masses": 0.391, "unscreened_plasma_energy_eV": 3.55}, "undoped_with_rigid_bands": {"fermi_level_above_the_conduction_edge_eV": 1.134, "optical_mass_in_electron_masses": 0.396, "unscreened_plasma_energy_eV": 3.53, "states_at_the_fermi_level_per_eV_cm3": 5.6e+21}}, "band_at_the_fermi_surface": {"slope_over_the_undoped_band's": 0.92, "at_each_pair_of_k_points": [0.87, 0.96], "with_only_the_seven_nearest_put_down_to_the_array": 0.92, "with_the_array's_own_slowing": 0.75, "weight_kept_percent": 90, "on_the_dopant_percent": 20.0, "mostly_in_its_shell": "d", "on_the_replaced_atom_when_undoped_percent": 2.5}, "scattering_potential_for_electrons_eV_ang3": 2.0, "notes": ["The dopant's effect on the Fermi level's depth is uncertain. Against the uniform background it's -0.05 eV by the sampled k-points, but -0.11 eV by the two cells' own k-meshes, of a depth of 1.10 eV."]}, "LAK, a meta-GGA made for gaps and bonding": {"k_mesh": "6×6×6, through Γ", "spin": "It was run without spin.", "outcome": "Each dopant gives 2 free electrons to the host's conduction band, or 3.6×10²¹ cm⁻³.", "undoped_gap_eV": 2.132, "gap_change_eV": -0.227, "conduction_edge": {"shift_eV": -0.342, "weight_kept_percent": 97, "on_the_dopant_percent": 15.0}, "valence_edge": {"shift_eV": -0.115, "weight_kept_percent": 98, "on_the_dopant_percent": 0.8}, "free_electrons": {"with_the_dopant": {"fermi_level_above_the_conduction_edge_eV": 1.004, "fermi_level_above_the_valence_edge_eV": 2.908, "optical_mass_in_electron_masses": 0.462, "unscreened_plasma_energy_eV": 3.27}, "undoped_in_a_uniform_background": {"gap_change_eV": -0.122, "fermi_level_above_the_conduction_edge_eV": 1.052, "optical_mass_in_electron_masses": 0.423, "unscreened_plasma_energy_eV": 3.42}, "undoped_with_rigid_bands": {"fermi_level_above_the_conduction_edge_eV": 1.035, "optical_mass_in_electron_masses": 0.429, "unscreened_plasma_energy_eV": 3.39, "states_at_the_fermi_level_per_eV_cm3": 6.2e+21}}, "band_at_the_fermi_surface": {"slope_over_the_undoped_band's": 0.93, "at_each_pair_of_k_points": [0.9, 0.96], "with_only_the_seven_nearest_put_down_to_the_array": 0.93, "with_the_array's_own_slowing": 0.75, "weight_kept_percent": 89, "on_the_dopant_percent": 21.0, "mostly_in_its_shell": "d", "on_the_replaced_atom_when_undoped_percent": 2.6}, "scattering_potential_for_electrons_eV_ang3": 5.0, "notes": ["The dopant's effect on the Fermi level's depth is uncertain. Against the uniform background it's -0.05 eV by the sampled k-points, but -0.10 eV by the two cells' own k-meshes, of a depth of 1.00 eV."]}, "agreement": "The methods agree on the number of free carriers. At the undoped lattice the gap narrows in HSE06, r²SCAN, TASK and LAK. Against the rigid bands', the optical mass changes by no more than 8% in HSE06 and LAK, and rises in r²SCAN and TASK. That difference may be due to the correction for the array, rather than to the functionals."}, "repeat_in_a_second_code": {"method": "This case was drawn to be run in PBEsol in both VASP and Quantum ESPRESSO 7.5 (PseudoDojo's norm-conserving potentials, at 90 Ry), on the same structure and k-points. That tests the programs and potentials, and not the functional or our unfolding, since both take VASP's weights. Nor are these strains predictions, as the atoms aren't at rest in PBEsol.", "gap_change_eV": {"VASP": -0.091, "Quantum ESPRESSO": -0.093, "difference_percent": -2}, "conduction_band's_slope_over_the_undoped_one's": {"VASP": 0.935, "Quantum ESPRESSO": 0.928, "difference_percent": -1}, "scattering_potential_for_electrons_eV_ang3": {"VASP": 2, "Quantum ESPRESSO": 2, "difference_percent": 0}, "linear_strain_over_the_dopants'_density_ang3": {"VASP": 2.75, "Quantum ESPRESSO": 2.84, "difference_percent": 3}}, "run_times": ["PBEsol bands of the doped cell in Quantum ESPRESSO (54 atoms): 208 s on 32 vCPUs (Intel Xeon).", "PBEsol bands of the undoped cell in Quantum ESPRESSO (54 atoms): 206 s on 32 vCPUs (Intel Xeon)."]}